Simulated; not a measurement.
{"formula": "Mg3Rh3Ga", "space_group": "Cmmm", "property": "optical response and colour of a metal", "method": {"name": "r²SCAN", "program": "dft", "known_error": "In our tests on 21 metals, its reflectance near 633 nm missed the measured one by 4 percentage points in the median, but by 19 to 28 in copper, TiN and AuAl₂, and in an earlier test by 38 in VN."}, "notes": ["The spectrum is that of independent particles, without local fields or spin–orbit coupling. The free electrons' damping isn't calculated, but taken as 0.1 eV. The transitions between bands are smeared by 0.1 eV, and their lifetimes, which would smooth peaks and dips, are left out.", "A reflectance is a flat surface's at normal incidence, and the colour is that of its mirror reflection in daylight. They and ε are means over polarisations. The film is free-standing and has that mean ε, and the sunlight is AM1.5G. The sphere is far smaller than the wavelength, and a value for a range is a mean over photon energy.", "The lowest plasmon is taken as the first energy at which ε₁ rises through zero with an ε₂ under 2, or under 5 if that zero is sharp. The strongest peak of energy loss can lie far higher. Over 8 eV ε₁ often grazes zero, so the plasmon can be many eV wide, and another zero could have counted. Its energy hasn't been tested against measurement."], "values": {"unscreened_plasma_energy_of_free_electrons_eV": 4.65, "least_unscreened_plasma_energy_over_polarisations_eV": 4.4, "polarisation_of_plasmon_and_onset": "along a", "lowest_plasmon_eV": 16.19, "interband_onset_eV": null, "reflectance_percent": {"450 nm": 49, "550 nm": 52, "633 nm": 54, "650 nm": 54}, "permittivity_at_633_nm": {"ε1": -2.7, "ε2": 17}, "interband_ε2": {"0.5 eV": 39, "0.75 eV": 26, "1 eV": 16, "1.25 eV": 16, "1.5 eV": 18, "2 eV": 16, "3 eV": 9.5, "5 eV": 7.0}, "plasmonic_quality_−ε1/ε2_at_633_nm": 0.16, "colour_CIELAB": {"L*": 77, "a*": 0, "b*": 3, "C*": 3}, "sunlight_absorbed_by_an_opaque_piece_percent": 44, "daylight_through_a_10_nm_film_percent": 31, "width_of_hyperbolic_range_eV": 0.0, "absorption_of_a_small_sphere_in_water_um2_per_um3": {"400 to 700 nm": 21, "700 to 1350 nm": 7.5}, "mean_interband_ε2_from_800_to_2500_nm": 22}, "structure": {"cell": {"a": 8.358, "b": 8.914, "c": 6.096}, "sites": [["Mg", "4g", 0.2518, 0, 0], ["Mg", "4h", 0.2738, 0, 0.5], ["Mg", "4i", 0, 0.243, 0], ["Rh", "4k", 0, 0, 0.2588], ["Rh", "8m", 0.25, 0.25, 0.2612], ["Ga", "4j", 0, 0.2292, 0.5]], "relaxed_in": "r²SCAN", "starting_structure": "a calculated one from the Alexandria database"}, "ground_state": {"method": "r²SCAN", "program": "dft", "energy_above_hull_meV_per_atom": 28, "magnetic_order": "none"}, "notes_on_the_results": {"notes": ["The free electrons' plasma energy is 4.65 eV (5.0 along a, 4.4 along b and 4.6 along c). The plasmon is given for light polarised along a, where the crystal conducts best. That polarisation's ε₁ first rises through zero at 1.55 eV, but with an ε₂ of 19 that is too damped to count as a plasmon. The lowest zero that is sharp, or has little loss, is the plasmon at 16.19 eV.", "Up to 8 eV, the mean ε₂ of the transitions between bands has a local peak of 19 at 1.6 eV. For light polarised along a, the ε₂ of the transitions between bands is already over 1 at 0.3 eV, the lowest energy that is looked at, so no onset is given. A clear window, in which it stays under 1 just above the plasmon, is looked for only where the plasmon lies under 5 eV.", "At 633 nm, by axis, ε is −5.0 + 20i along a, −2.2 + 18i along b and −0.81 + 12i along c. Depending on the polarisation, it reflects 59% along a, 54% along b and 47% along c, a contrast of 12 points.", "The absorption of a small sphere of it in water has no strong, clear peak between 0.5 and 5 eV, but rises to 68 μm² per μm³ by 5 eV. The sphere's plasmon needs ε₁ near −3.5 and a small ε₂.", "From 2.04 eV to 2.78 eV, ε₁ is negative for one polarisation and positive for another, and that is the widest of several such stretches. But to count as hyperbolic it has to be larger in size than ε₂ in both, and no such range is 0.05 eV wide. Within that stretch it comes nearest at 2.32 eV, where ε is −6.0 + 14i along a, −3.0 + 13i along b and 1.8 + 13i along c."]}, "run_times": {"this_property": ["r²SCAN single point with independent-particle optics (14 atoms, 288 k-points, 144-point k-mesh for the optics, 194 bands, k·p interpolation between the k-points): 2.8 min on 4 vCPUs (AMD EPYC)."]}}